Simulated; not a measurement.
{"material": "amorphous SiO₂/largely crystalline HfO₂ with an oxide layer of 50% Nb and 50% Tl", "family": "dipole layers between amorphous silica and largely crystalline hafnia", "design": {"dopant": "Nb", "codopant": "Tl", "share": 50}, "added_cations_1e14_per_cm2": {"Nb": 3.63, "Tl": 3.63}, "method": "Learned potentials made this structure. NEP89 quenched the two films, and PET-MAD relaxed them, and then, with every mass set to 25 u, melted the middle of the stack at 5000 K, held it at 3200 K for 4.5 ps, cooled it to 1400 K in 9 ps and then to 100 K, and relaxed it. r²SCAN at 500 eV (PAW, Γ point, dipole correction) then relaxed it for up to 12 steps, towards 0.12 eV/Å. Atoms tagged 0 stayed where the potentials put them, and those tagged 2 moved as one body. The undoped stacks' and crystalline oxides' values were calculated beforehand in the DFT code, with the same PAW files. A threshold shift is the vacuum step of a blank, which is the same stack with a layer of HfO₂, less this stack's.", "check_against_measurements": "This method missed its check: for six elements, differences between mean shifts were 0.32 V off, where 0.25 was allowed and predicting no change gives 0.44. That supports a large change's direction, and not its size. The other quantities are unchecked. No measured shift was compared for Nb. No measured shift was compared for Tl.", "limits": "There is no silicon channel, gate metal or fixed charge, and the layer was put at the interface by hand. The potentials have no explicit long-range electrostatics. PET-MAD's energies favour large dipoles more than r²SCAN's do, so it probably exaggerates differences between layers. The slab's free faces can set its gap. The melt's height is fixed by an assumed volume for each oxide, which the added thickness mostly repeats.", "note": "This is one small glass. Its step scatters from glass to glass by 0.6 to 1.2 V, depending on the layer, so only the mean of many is a prediction. A state's shares are as the DFT code divides it among the atoms, and another division would give other shares.", "zero_of_the_shifts": "The blank only adds HfO₂ to HfO₂, which should shift nothing, yet its vacuum step lies 0.26 ± 0.05 V from that of the stack with no layer, for an unknown cause. So the zero of these shifts is unsure by about that much, and those from the blank were mostly more negative than the measured ones.", "threshold_shift_of_all_cells_V": {"mean": -0.577, "standard_error": 0.077, "cells": 125, "mean_from_the_stack_with_no_layer": -0.313}, "r2SCAN": {"vacuum_step_hafnia_less_silica_eV": -1.288, "slab_gap_eV": 2.33, "highest_filled_state_shares": {"Si": 0.03, "O": 0.58, "Hf": 0.0, "Nb": 0.01, "Tl": 0.38}, "lowest_empty_state_shares": {"Si": 0.01, "O": 0.32, "Hf": 0.02, "Nb": 0.64, "Tl": 0.01}, "threshold_shift_V": -0.252, "largest_force_left_eV_per_angstrom": 0.106, "dopants": {"Nb": {"effective_coordination_number": 4.48, "oxygen_bond_angstrom": 1.909, "share_of_its_oxygens_on_Si": 0.22, "share_of_its_oxygens_on_Hf": 0.72}, "Tl": {"effective_coordination_number": 3.86, "oxygen_bond_angstrom": 2.698, "share_of_its_oxygens_on_Si": 0.67, "share_of_its_oxygens_on_Hf": 0.25}}, "Si_O_Si_bridges": 44, "oxygens_on_one_Si": 8, "O_O_bonds": 0}, "structure_from_the_learned_potentials": {"cell_angstrom": [10.5, 10.5, 30.0], "elements": "Si O Si O O O O Si Si Si O Si Si O O O O O Si O O O Si Si O O Si O O Si Si O Si O O O O O Si O O Si O O O O O Si Si O O O O Si Si O O O O O O Si Si O O O O Si O Si O O O Hf Hf O Hf Hf O Hf Hf O O O O O O O O O Hf Hf Hf O O O O O O O Hf Hf Hf Hf O O O O Hf O O O Hf O O Hf O O O O O Hf O O O O O Hf O O O O Hf O Hf Hf Hf Hf O O O O O Hf Nb Tl O Tl O O Tl O O Nb O Tl O O Nb O O O O Nb", "tags": "11111001000011011001110101010110000100111000010100101100000111001011101122211121121121111122211112121112121211111212221211212212111211111211122111111111111111111111", "positions_angstrom": [[6.335, 6.715, 9.794], [7.835, 9.488, 12.515], [2.096, 7.091, 11.929], [3.134, 4.122, 14.727], [6.965, 0.634, 9.506], [4.228, 0.771, 6.185], [3.615, 0.023, 8.539], [10.041, 6.508, 10.309], [8.544, 1.323, 6.301], [1.654, 8.799, 6.805], [7.317, 7.693, 6.282], [6.32, 3.353, 6.337], [7.805, 4.427, 10.823], [7.606, 3.138, 9.895], [10.498, 6.438, 8.726], [6.53, 5.418, 10.731], [9.156, 5.171, 10.451], [3.289, 8.769, 6.636], [4.272, 9.977, 7.154], [6.657, 8.015, 10.695], [0.567, 0.369, 12.604], [7.873, 6.81, 12.793], [1.027, 1.058, 6.016], [6.437, 2.164, 9.338], [3.034, 5.487, 8.202], [2.717, 2.859, 11.486], [7.544, 6.204, 6.925], [9.183, 7.842, 10.734], [8.376, 9.32, 8.165], [4.226, 3.349, 11.206], [7.643, 2.599, 13.288], [3.107, 3.1, 7.311], [0.102, 6.146, 7.146], [7.594, 2.522, 5.752], [7.888, 10.376, 5.885], [4.926, 3.365, 12.672], [9.104, 5.886, 6.618], [1.35, 9.315, 8.347], [1.494, 2.581, 10.47], [9.402, 0.367, 10.425], [0.659, 6.44, 11.476], [2.081, 4.222, 7.846], [1.308, 1.248, 7.622], [0.946, 4.78, 6.839], [2.177, 1.953, 5.238], [0.057, 2.597, 11.162], [8.712, 1.345, 7.945], [6.848, 10.263, 13.615], [7.343, 9.203, 6.885], [6.665, 4.953, 6.344], [2.759, 6.113, 13.062], [1.139, 9.95, 5.758], [5.091, 2.362, 10.246], [3.636, 6.023, 9.586], [8.544, 0.18, 9.069], [5.803, 9.532, 7.277], [6.145, 2.661, 7.815], [0.892, 7.412, 6.497], [7.179, 6.339, 8.504], [7.775, 3.941, 12.353], [1.472, 3.63, 9.236], [9.998, 1.186, 11.808], [2.012, 0.276, 8.733], [4.918, 3.121, 5.5], [2.811, 7.06, 10.466], [10.025, 1.533, 5.656], [1.791, 1.008, 10.105], [7.911, 8.043, 11.766], [4.052, 4.77, 10.493], [3.613, 2.255, 6.011], [4.886, 6.935, 9.173], [5.426, 9.578, 13.667], [1.986, 9.466, 22.913], [8.992, 7.795, 24.043], [0.252, 5.358, 22.435], [9.616, 8.291, 16.34], [8.967, 2.413, 21.826], [7.598, 5.726, 14.442], [9.001, 4.369, 22.94], [3.5, 5.341, 18.652], [5.527, 7.601, 20.315], [7.242, 6.55, 24.171], [7.229, 3.424, 21.391], [7.216, 0.886, 21.642], [5.49, 1.403, 23.618], [1.905, 1.531, 19.99], [3.877, 0.965, 17.853], [3.957, 5.58, 16.689], [7.71, 10.3, 15.052], [6.948, 5.38, 16.657], [3.733, 0.067, 23.45], [7.234, 0.067, 23.462], [5.489, 7.803, 24.037], [3.972, 8.838, 20.29], [3.776, 3.422, 21.429], [5.029, 2.512, 15.946], [5.472, 1.302, 19.837], [3.744, 8.989, 24.753], [8.97, 1.399, 19.984], [8.992, 1.399, 23.633], [0.234, 0.317, 19.492], [0.284, 3.461, 18.833], [3.48, 0.277, 19.691], [3.752, 5.362, 22.433], [3.818, 6.128, 20.532], [1.991, 1.403, 23.615], [8.755, 9.935, 18.232], [1.981, 6.896, 22.236], [7.297, 5.058, 18.59], [3.726, 0.922, 21.654], [6.919, 1.243, 17.743], [7.214, 8.792, 20.223], [2.012, 2.465, 21.837], [5.502, 4.376, 22.93], [7.242, 7.544, 15.376], [0.231, 0.065, 23.46], [5.483, 6.895, 22.231], [3.742, 6.548, 24.174], [5.479, 6.592, 18.576], [0.238, 8.985, 24.762], [5.431, 3.866, 18.617], [7.373, 0.299, 19.561], [7.232, 8.988, 24.762], [1.895, 9.619, 19.142], [2.001, 4.373, 22.932], [0.242, 6.544, 24.18], [0.364, 4.548, 17.224], [7.257, 5.359, 22.433], [0.223, 3.442, 21.205], [2.233, 3.986, 19.1], [9.018, 1.801, 13.002], [5.491, 9.468, 22.901], [5.626, 7.018, 16.521], [10.419, 8.808, 20.27], [10.216, 6.319, 16.654], [9.017, 7.411, 20.199], [5.502, 2.424, 21.829], [1.988, 7.798, 24.042], [8.83, 6.611, 18.354], [7.24, 6.067, 20.474], [0.221, 0.873, 21.637], [8.995, 6.892, 22.235], [8.986, 9.462, 22.916], [1.823, 7.771, 20.2], [5.331, 2.132, 17.792], [3.342, 10.046, 14.695], [8.785, 3.914, 18.966], [4.246, 9.732, 11.353], [0.222, 6.222, 20.52], [9.406, 5.564, 15.086], [0.054, 8.87, 13.645], [2.199, 8.566, 12.498], [6.323, 8.785, 17.369], [8.012, 9.174, 16.561], [7.173, 3.491, 14.582], [0.585, 2.398, 15.32], [1.435, 6.716, 15.622], [6.606, 1.344, 13.168], [3.032, 6.199, 14.969], [2.13, 6.824, 18.557], [4.062, 7.726, 15.339], [0.271, 1.678, 17.993], [5.421, 5.573, 14.51], [4.92, 3.76, 14.518]]}, "structure_after_r2SCAN": {"cell_angstrom": [10.5, 10.5, 30.0], "elements": "Si O Si O O O O Si Si Si O Si Si O O O O O Si O O O Si Si O O Si O O Si Si O Si O O O O O Si O O Si O O O O O Si Si O O O O Si Si O O O O O O Si Si O O O O Si O Si O O O Hf Hf O Hf Hf O Hf Hf O O O O O O O O O Hf Hf Hf O O O O O O O Hf Hf Hf Hf O O O O Hf O O O Hf O O Hf O O O O O Hf O O O O O Hf O O O O Hf O Hf Hf Hf Hf O O O O O Hf Nb Tl O Tl O O Tl O O Nb O Tl O O Nb O O O O Nb", "tags": "11111001000011011001110101010110000100111000010100101100000111001011101122211121121121111122211112121112121211111212221211212212111211111211122111111111111111111111", "positions_angstrom": [[6.333, 6.642, 9.809], [7.902, 9.299, 12.545], [2.035, 6.916, 11.918], [2.978, 3.712, 14.462], [6.95, 0.588, 9.488], [4.228, 0.771, 6.185], [3.615, 0.023, 8.539], [10.019, 6.385, 10.295], [8.544, 1.323, 6.301], [1.654, 8.799, 6.805], [7.317, 7.693, 6.282], [6.32, 3.353, 6.337], [7.782, 4.327, 10.86], [7.564, 3.023, 9.968], [10.498, 6.438, 8.726], [6.519, 5.318, 10.716], [9.123, 5.05, 10.418], [3.289, 8.769, 6.636], [4.272, 9.977, 7.154], [6.661, 7.903, 10.752], [0.596, 0.322, 12.579], [7.871, 6.607, 12.803], [1.027, 1.058, 6.016], [6.394, 2.107, 9.326], [3.034, 5.487, 8.202], [2.677, 2.849, 11.481], [7.544, 6.204, 6.925], [9.187, 7.708, 10.764], [8.376, 9.32, 8.165], [4.198, 3.276, 11.176], [7.541, 2.36, 13.241], [3.107, 3.1, 7.311], [0.102, 6.146, 7.146], [7.594, 2.522, 5.752], [7.888, 10.376, 5.885], [4.958, 3.167, 12.609], [9.104, 5.886, 6.618], [1.35, 9.315, 8.347], [1.459, 2.572, 10.465], [9.411, 0.305, 10.412], [0.637, 6.226, 11.443], [2.081, 4.222, 7.846], [1.308, 1.248, 7.622], [0.946, 4.78, 6.839], [2.177, 1.953, 5.238], [0.023, 2.551, 11.163], [8.712, 1.345, 7.945], [6.822, 9.974, 13.61], [7.343, 9.203, 6.885], [6.665, 4.953, 6.344], [2.757, 5.847, 12.92], [1.139, 9.95, 5.758], [5.008, 2.288, 10.168], [3.628, 5.986, 9.602], [8.544, 0.18, 9.069], [5.803, 9.532, 7.277], [6.145, 2.661, 7.815], [0.892, 7.412, 6.497], [7.179, 6.339, 8.504], [7.717, 3.817, 12.408], [1.454, 3.622, 9.23], [10.007, 1.107, 11.779], [2.012, 0.276, 8.733], [4.918, 3.121, 5.5], [2.77, 7.016, 10.468], [10.025, 1.533, 5.656], [1.763, 1.002, 10.1], [7.924, 7.858, 11.803], [4.054, 4.718, 10.489], [3.613, 2.255, 6.011], [4.882, 6.898, 9.214], [5.417, 9.245, 13.592], [1.522, 8.612, 22.723], [8.528, 6.941, 23.854], [-0.211, 4.504, 22.245], [9.433, 7.726, 16.372], [8.516, 1.588, 21.651], [7.471, 5.346, 14.338], [8.538, 3.515, 22.751], [3.138, 4.598, 18.411], [5.101, 6.865, 20.188], [6.779, 5.696, 23.981], [6.769, 2.584, 21.221], [6.733, 0.043, 21.46], [5.026, 0.549, 23.428], [1.459, 0.781, 19.772], [3.504, 0.25, 17.621], [3.718, 4.989, 16.49], [7.611, 9.899, 15.073], [6.641, 4.878, 16.525], [3.269, -0.787, 23.26], [6.77, -0.787, 23.272], [5.026, 6.949, 23.847], [3.525, 8.066, 20.076], [3.307, 2.59, 21.237], [4.798, 2.035, 15.824], [5.013, 0.558, 19.661], [3.281, 8.135, 24.564], [8.494, 0.629, 19.835], [8.529, 0.545, 23.444], [-0.261, -0.493, 19.292], [-0.083, 2.674, 18.629], [3.003, -0.48, 19.441], [3.289, 4.508, 22.244], [3.298, 5.35, 20.315], [1.528, 0.549, 23.426], [8.481, 9.179, 18.277], [1.517, 6.042, 22.047], [6.97, 4.339, 18.408], [3.248, 0.066, 21.455], [6.546, 0.535, 17.602], [6.794, 8.003, 20.154], [1.553, 1.608, 21.662], [5.039, 3.521, 22.74], [7.035, 7.129, 15.357], [-0.232, -0.789, 23.271], [5.019, 6.041, 22.041], [3.278, 5.694, 23.984], [5.072, 5.95, 18.435], [-0.226, 8.131, 24.572], [5.08, 3.181, 18.45], [6.913, -0.507, 19.394], [6.768, 8.134, 24.572], [1.438, 8.832, 18.935], [1.538, 3.519, 22.742], [-0.221, 5.69, 23.99], [-0.031, 3.84, 17.062], [6.794, 4.505, 22.243], [-0.213, 2.622, 21.006], [1.939, 3.166, 18.693], [8.953, 1.652, 12.936], [5.028, 8.614, 22.712], [5.382, 6.524, 16.469], [10.07, 7.975, 20.199], [10.122, 5.75, 16.727], [8.6, 6.666, 20.079], [5.038, 1.581, 21.639], [1.525, 6.944, 23.852], [8.519, 5.898, 18.24], [6.807, 5.261, 20.296], [-0.218, 0.046, 21.455], [8.532, 6.038, 22.046], [8.522, 8.608, 22.726], [1.41, 6.945, 20.012], [4.964, 1.432, 17.633], [3.343, 9.736, 14.707], [8.415, 3.156, 18.771], [4.161, 9.562, 11.353], [-0.213, 5.38, 20.353], [9.186, 5.189, 15.124], [0.086, 8.92, 13.854], [2.088, 8.336, 12.607], [6.137, 8.24, 17.412], [7.815, 8.584, 16.457], [7.027, 3.167, 14.554], [0.58, 1.993, 15.13], [1.213, 6.124, 15.456], [6.57, 1.05, 13.152], [2.855, 5.796, 14.825], [1.572, 6.01, 18.297], [3.803, 7.326, 15.399], [-0.184, 0.903, 17.815], [5.25, 5.266, 14.427], [4.778, 3.433, 14.492]]}, "run_times": ["melt and quench of 2 cells with the learned potential PET-MAD, 64 runs (164 atoms): 2,164 to 11,485 s each on 4 vCPUs (AMD EPYC, Intel Xeon).", "r²SCAN relaxation, 126 runs (164 atoms): 118 to 1,470 s each on 16 vCPUs (AMD EPYC, Intel Xeon).", "HSE06 single point, 4 runs (164 atoms): 446 to 1,003 s each on 16 vCPUs (AMD EPYC, Intel Xeon)."]}